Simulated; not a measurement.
{"material": "amorphous SiO₂/largely crystalline HfO₂ with an oxide layer of 75% P and 25% Ga", "family": "dipole layers between amorphous silica and largely crystalline hafnia", "design": {"dopant": "P", "codopant": "Ga", "share": 25}, "added_cations_1e14_per_cm2": {"Ga": 1.81, "P": 5.44}, "method": "Learned potentials made this structure. NEP89 quenched the two films, and PET-MAD relaxed them, and then, with every mass set to 25 u, melted the middle of the stack at 5000 K, held it at 3200 K for 4.5 ps, cooled it to 1400 K in 9 ps and then to 100 K, and relaxed it. r²SCAN at 500 eV (PAW, Γ point, dipole correction) then relaxed it for up to 12 steps, towards 0.12 eV/Å. Atoms tagged 0 stayed where the potentials put them, and those tagged 2 moved as one body. The undoped stacks' and crystalline oxides' values were calculated beforehand in the DFT code, with the same PAW files. A threshold shift is the vacuum step of a blank, which is the same stack with a layer of HfO₂, less this stack's. In trials with P alone, no chain of bonds joined the silica to the hafnia in 3 of 16 cells. The shift of such a cell is that of two separate faces with the oxide between them, and not of a bonded gate stack.", "check_against_measurements": "This method missed its check: for six elements, differences between mean shifts were 0.32 V off, where 0.25 was allowed and predicting no change gives 0.44. That supports a large change's direction, and not its size. The other quantities are unchecked. No measured shift was compared for Ga. No measured shift was compared for P.", "limits": "There is no silicon channel, gate metal or fixed charge, and the layer was put at the interface by hand. The potentials have no explicit long-range electrostatics. PET-MAD's energies favour large dipoles more than r²SCAN's do, so it probably exaggerates differences between layers. The slab's free faces can set its gap. The melt's height is fixed by an assumed volume for each oxide, which the added thickness mostly repeats.", "note": "This is one small glass. Its step scatters from glass to glass by 0.6 to 1.2 V, depending on the layer, so only the mean of many is a prediction. A state's shares are as the DFT code divides it among the atoms, and another division would give other shares.", "zero_of_the_shifts": "The blank only adds HfO₂ to HfO₂, which should shift nothing, yet its vacuum step lies 0.26 ± 0.05 V from that of the stack with no layer, for an unknown cause. So the zero of these shifts is unsure by about that much, and those from the blank were mostly more negative than the measured ones.", "threshold_shift_of_all_cells_V": {"mean": -0.287, "standard_error": 0.1, "cells": 124, "mean_from_the_stack_with_no_layer": -0.021}, "r2SCAN": {"vacuum_step_hafnia_less_silica_eV": 0.112, "slab_gap_eV": 3.821, "highest_filled_state_shares": {"O": 0.95, "Si": 0.0, "Hf": 0.05, "P": 0.0, "Ga": 0.0}, "lowest_empty_state_shares": {"O": 0.56, "Si": 0.03, "Hf": 0.3, "P": 0.02, "Ga": 0.08}, "threshold_shift_V": -1.282, "largest_force_left_eV_per_angstrom": 0.048, "dopants": {"Ga": {"effective_coordination_number": 3.97, "oxygen_bond_angstrom": 1.85, "share_of_its_oxygens_on_Si": 0.12, "share_of_its_oxygens_on_Hf": 0.5}, "P": {"effective_coordination_number": 3.95, "oxygen_bond_angstrom": 1.538, "share_of_its_oxygens_on_Si": 0.09, "share_of_its_oxygens_on_Hf": 0.74}}, "Si_O_Si_bridges": 46, "oxygens_on_one_Si": 4, "O_O_bonds": 0}, "structure_from_the_learned_potentials": {"cell_angstrom": [10.5, 10.5, 30.0], "elements": "O O O O O Si Si O O O O O O O Si O O Si O O O Si Si Si Si O O Si O O O Si O Si O O O O O O O Si O O O Si O Si O O Si Si O O Si O Si O O Si Si O O O Si O Si O O Si O Si Hf Hf Hf Hf Hf O O O O Hf O O Hf O Hf Hf Hf O O O O Hf O Hf O O O O O O O O O O O O O O O Hf Hf O Hf O Hf O O O Hf O Hf O O O O Hf O Hf O Hf Hf Hf O O O O O O O O O Hf O P O P O O O P O O O P O P O O O O O O P Ga O Ga O O", "tags": "11101111001111100001111010001011000001101101100001000001001011000110000121212121212221212211122211122221221121121221221211112211111121221221221111111111111111111111111111", "positions_angstrom": [[8.09, 8.633, 13.733], [2.3, 7.537, 10.457], [2.368, 4.909, 10.07], [6.349, 4.383, 5.827], [6.85, 8.995, 9.301], [2.879, 6.146, 11.042], [1.566, 4.456, 12.92], [4.512, 6.246, 11.133], [3.03, 7.819, 6.179], [0.044, 4.913, 8.557], [10.41, 0.104, 10.263], [8.185, 2.963, 12.188], [7.527, 9.938, 11.614], [6.805, 4.978, 11.446], [2.977, 10.149, 12.131], [4.617, 9.996, 6.347], [5.6, 1.878, 5.833], [1.66, 4.864, 8.613], [2.139, 3.711, 7.581], [2.208, 5.911, 12.497], [7.062, 7.474, 11.416], [6.766, 3.378, 11.492], [2.496, 8.818, 9.503], [7.954, 4.515, 6.091], [6.108, 6.272, 10.832], [3.749, 8.804, 8.528], [10.024, 2.492, 7.513], [2.183, 3.877, 5.96], [6.608, 2.764, 9.991], [4.959, 3.397, 7.906], [1.374, 10.153, 12.524], [9.692, 3.205, 11.57], [3.728, 3.622, 5.53], [8.817, 10.15, 6.227], [9.662, 0.844, 5.495], [1.021, 2.878, 5.365], [1.15, 9.013, 8.526], [5.424, 2.96, 12.306], [6.352, 6.38, 9.237], [2.187, 6.271, 8.018], [0.101, 4.422, 12.12], [3.929, 2.558, 11.781], [5.723, 0.973, 8.306], [9.264, 8.492, 9.982], [2.882, 10.026, 10.516], [6.803, 7.678, 8.378], [1.872, 5.429, 5.552], [10.202, 9.527, 9.01], [5.679, 7.827, 7.209], [3.622, 1.135, 12.521], [5.149, 3.364, 6.278], [10.038, 2.383, 5.885], [9.385, 9.998, 7.728], [8.171, 4.303, 7.706], [5.798, 0.552, 6.724], [4.07, 2.317, 10.164], [9.48, 3.697, 8.454], [8.848, 3.365, 5.345], [0.164, 1.973, 11.959], [4.233, 8.568, 7.014], [7.763, 8.677, 10.592], [9.359, 3.211, 9.979], [7.244, 10.468, 6.344], [8.555, 5.945, 5.574], [9.135, 7.288, 6.294], [2.716, 3.471, 12.26], [5.317, 2.344, 9.093], [8.223, 7.359, 7.653], [0.26, 7.228, 6.471], [1.817, 6.752, 6.507], [8.934, 8.699, 5.492], [0.103, 0.386, 11.86], [0.967, 1.361, 24.219], [5.556, 4.305, 20.423], [3.561, 3.111, 23.134], [1.434, 10.445, 18.424], [8.81, 6.611, 23.111], [3.844, 3.362, 20.984], [2.445, 4.86, 22.838], [6.392, 7.528, 15.198], [7.69, 4.862, 22.826], [4.492, 3.376, 16.558], [4.932, 3.115, 24.608], [7.374, 10.105, 24.644], [6.226, 1.359, 24.23], [6.598, 0.283, 18.746], [3.562, 6.613, 23.131], [4.863, 6.981, 16.648], [8.808, 10.111, 23.11], [2.119, 3.109, 24.655], [1.377, 3.104, 21.041], [3.277, 6.424, 20.924], [0.892, 7.134, 20.632], [6.227, 4.861, 24.228], [10.176, 3.111, 24.586], [0.971, 4.858, 24.221], [5.378, 10.479, 16.358], [4.178, 8.603, 19.934], [1.055, 8.529, 15.818], [4.972, 1.367, 22.649], [4.972, 8.361, 22.647], [7.375, 6.611, 24.642], [2.117, 6.611, 24.648], [3.386, 0.773, 18.849], [7.691, 8.36, 22.823], [10.219, 1.364, 22.629], [2.129, 4.72, 19.128], [8.919, 2.705, 21.016], [10.219, 8.365, 22.631], [9.997, 4.929, 19.814], [4.831, 3.494, 18.57], [6.228, 8.358, 24.226], [10.214, 7.301, 16.984], [7.375, 3.112, 24.644], [0.971, 8.362, 24.219], [8.707, 6.844, 20.828], [3.56, 10.114, 23.13], [4.931, 10.114, 24.602], [6.34, 2.588, 20.768], [2.116, 10.112, 24.652], [2.842, 2.928, 19.285], [8.768, 10.206, 20.964], [7.63, 1.297, 20.291], [6.861, 0.309, 13.852], [10.178, 6.612, 24.585], [4.931, 6.613, 24.607], [1.135, 1.883, 18.844], [4.776, 9.855, 18.437], [2.858, 9.225, 17.41], [1.302, 5.206, 20.784], [4.655, 2.187, 14.98], [0.109, 1.737, 20.606], [8.808, 3.112, 23.111], [10.147, 8.528, 20.439], [2.443, 1.363, 22.836], [10.219, 4.859, 22.633], [0.889, 10.257, 20.362], [2.446, 8.365, 22.838], [4.969, 4.866, 22.648], [0.739, 5.756, 16.81], [10.175, 10.117, 24.584], [7.69, 1.36, 22.833], [0.142, 8.728, 18.441], [4.7, 0.329, 14.46], [5.072, 5.121, 16.07], [2.505, 8.941, 15.892], [10.065, 3.055, 16.804], [7.806, 8.016, 15.207], [5.798, 8.289, 17.732], [8.895, 6.985, 15.401], [3.769, 6.679, 18.382], [8.727, 5.759, 19.666], [2.603, 3.263, 16.949], [3.465, 7.817, 15.479], [9.371, 0.081, 12.992], [7.926, 10.063, 13.105], [8.861, 6.633, 18.384], [9.541, 1.7, 17.251], [2.838, 10.259, 15.188], [5.545, 6.413, 20.091], [1.367, 4.154, 14.459], [8.202, 1.442, 16.502], [0.035, 0.559, 16.988], [7.503, 4.877, 19.656], [4.188, 7.049, 19.829], [7.134, 0.011, 16.935], [8.14, 9.124, 16.233], [1.072, 4.069, 16.266], [4.033, 9.348, 13.012], [9.117, 1.605, 18.776]]}, "structure_after_r2SCAN": {"cell_angstrom": [10.5, 10.5, 30.0], "elements": "O O O O O Si Si O O O O O O O Si O O Si O O O Si Si Si Si O O Si O O O Si O Si O O O O O O O Si O O O Si O Si O O Si Si O O Si O Si O O Si Si O O O Si O Si O O Si O Si Hf Hf Hf Hf Hf O O O O Hf O O Hf O Hf Hf Hf O O O O Hf O Hf O O O O O O O O O O O O O O O Hf Hf O Hf O Hf O O O Hf O Hf O O O O Hf O Hf O Hf Hf Hf O O O O O O O O O Hf O P O P O O O P O O O P O P O O O O O O P Ga O Ga O O", "tags": "11101111001111100001111010001011000001101101100001000001001011000110000121212121212221212211122211122221221121121221221211112211111121221221221111111111111111111111111111", "positions_angstrom": [[8.24, 8.562, 13.583], [2.334, 7.56, 10.466], [2.383, 4.925, 10.054], [6.349, 4.383, 5.827], [6.867, 9.004, 9.278], [2.892, 6.152, 11.041], [1.574, 4.428, 12.865], [4.524, 6.224, 11.13], [3.03, 7.819, 6.179], [0.044, 4.913, 8.557], [10.411, 0.091, 10.258], [8.203, 2.953, 12.168], [7.639, 9.951, 11.548], [6.849, 4.984, 11.402], [3.023, 10.148, 12.052], [4.617, 9.996, 6.347], [5.6, 1.878, 5.833], [1.66, 4.864, 8.613], [2.139, 3.711, 7.581], [2.213, 5.896, 12.482], [7.042, 7.497, 11.39], [6.791, 3.385, 11.474], [2.492, 8.832, 9.493], [7.954, 4.515, 6.091], [6.113, 6.273, 10.826], [3.749, 8.804, 8.528], [10.024, 2.492, 7.513], [2.183, 3.877, 5.96], [6.626, 2.769, 9.972], [4.959, 3.397, 7.906], [1.433, 10.153, 12.491], [9.707, 3.192, 11.55], [3.728, 3.622, 5.53], [8.817, 10.15, 6.227], [9.662, 0.844, 5.495], [1.021, 2.878, 5.365], [1.15, 9.013, 8.526], [5.44, 2.984, 12.272], [6.341, 6.386, 9.227], [2.187, 6.271, 8.018], [0.115, 4.424, 12.049], [3.954, 2.547, 11.762], [5.723, 0.973, 8.306], [9.281, 8.457, 9.946], [2.85, 10.088, 10.44], [6.803, 7.678, 8.378], [1.872, 5.429, 5.552], [10.202, 9.527, 9.01], [5.679, 7.827, 7.209], [3.663, 1.116, 12.475], [5.149, 3.364, 6.278], [10.038, 2.383, 5.885], [9.385, 9.998, 7.728], [8.171, 4.303, 7.706], [5.798, 0.552, 6.724], [4.086, 2.304, 10.144], [9.48, 3.697, 8.454], [8.848, 3.365, 5.345], [0.204, 1.975, 11.917], [4.233, 8.568, 7.014], [7.788, 8.666, 10.56], [9.362, 3.184, 9.961], [7.244, 10.468, 6.344], [8.555, 5.945, 5.574], [9.135, 7.288, 6.294], [2.731, 3.456, 12.198], [5.33, 2.346, 9.09], [8.223, 7.359, 7.653], [0.26, 7.228, 6.471], [1.817, 6.752, 6.507], [8.934, 8.699, 5.492], [0.161, 0.388, 11.846], [1.114, 1.134, 23.957], [5.68, 4.128, 20.215], [3.708, 2.884, 22.872], [1.545, 10.232, 18.145], [8.957, 6.384, 22.849], [3.984, 3.124, 20.74], [2.592, 4.632, 22.577], [6.484, 7.41, 14.937], [7.837, 4.635, 22.564], [4.632, 3.252, 16.374], [5.079, 2.888, 24.346], [7.521, 9.878, 24.382], [6.373, 1.132, 23.968], [6.712, 0.084, 18.572], [3.709, 6.386, 22.87], [4.956, 6.818, 16.397], [8.955, 9.884, 22.848], [2.266, 2.881, 24.394], [1.52, 2.87, 20.787], [3.41, 6.175, 20.658], [1.026, 6.914, 20.339], [6.374, 4.634, 23.966], [10.323, 2.883, 24.324], [1.118, 4.631, 23.959], [5.506, 10.28, 16.189], [4.241, 8.384, 19.684], [1.155, 8.346, 15.574], [5.118, 1.14, 22.387], [5.119, 8.134, 22.386], [7.522, 6.384, 24.38], [2.264, 6.384, 24.386], [3.506, 0.568, 18.549], [7.838, 8.133, 22.562], [10.366, 1.137, 22.368], [2.24, 4.477, 18.868], [9.078, 2.493, 20.755], [10.366, 8.138, 22.369], [10.115, 4.722, 19.538], [4.97, 3.305, 18.356], [6.375, 8.131, 23.964], [10.296, 7.131, 16.749], [7.522, 2.885, 24.382], [1.118, 8.135, 23.957], [8.839, 6.637, 20.558], [3.707, 9.887, 22.869], [5.078, 9.887, 24.341], [6.506, 2.443, 20.579], [2.263, 9.884, 24.39], [2.973, 2.698, 19.057], [8.914, 9.988, 20.716], [7.751, 1.103, 20.122], [6.954, 0.212, 13.801], [10.324, 6.385, 24.324], [5.078, 6.385, 24.346], [1.265, 1.659, 18.584], [4.904, 9.652, 18.238], [2.981, 8.962, 17.182], [1.413, 4.983, 20.521], [4.815, 2.026, 14.838], [0.252, 1.5, 20.352], [8.955, 2.884, 22.849], [10.282, 8.316, 20.188], [2.59, 1.136, 22.574], [10.366, 4.632, 22.371], [1.037, 10.032, 20.088], [2.593, 8.137, 22.576], [5.116, 4.638, 22.386], [0.868, 5.618, 16.669], [10.322, 9.89, 24.323], [7.837, 1.133, 22.571], [0.225, 8.542, 18.183], [4.806, 0.182, 14.343], [5.232, 4.972, 15.831], [2.608, 8.737, 15.666], [10.15, 2.877, 16.636], [7.909, 7.853, 15.014], [5.906, 8.088, 17.499], [8.973, 6.792, 15.149], [3.891, 6.45, 18.127], [8.843, 5.55, 19.403], [2.74, 3.081, 16.712], [3.56, 7.631, 15.193], [9.448, 0.09, 12.978], [8.032, 10.013, 13.046], [8.946, 6.416, 18.112], [9.651, 1.496, 17.034], [2.937, 10.089, 15.021], [5.678, 6.243, 19.843], [1.361, 4.058, 14.373], [8.311, 1.249, 16.279], [0.151, 0.378, 16.709], [7.621, 4.67, 19.408], [4.305, 6.831, 19.572], [7.262, -0.167, 16.776], [8.252, 8.911, 16.086], [1.168, 3.905, 16.195], [4.131, 9.291, 12.801], [9.239, 1.342, 18.551]]}, "run_times": ["melt and quench of 2 cells with the learned potential PET-MAD, 64 runs (170 atoms): 2,056 to 5,456 s each on 4 vCPUs (AMD EPYC, Intel Xeon).", "r²SCAN relaxation, 127 runs (170 atoms): 117 to 1,226 s each on 16 vCPUs (AMD EPYC, Intel Xeon).", "HSE06 single point, 4 runs (170 atoms): 515 to 1,251 s each on 16 vCPUs (AMD EPYC, Intel Xeon)."]}